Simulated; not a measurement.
{"formula": "SrMg(SO4)2", "space_group": "R-3", "property": "vacancy", "of": {"defect": "O vacancy", "site": ["O", "6c", 0, 0, 0.3166], "charge": 0}, "method": {"name": "r²SCAN supercell, relaxed in a fixed cell", "program": "dft", "known_error": "In 25 pure metals the vacancy's energy was 0.3 eV from the measured one on average and up to 1.1 eV off, and O's in twelve oxides 0.8 eV and up to 1.9; no alloy or metallic compound was checked, and of magnetic compounds only two oxides, whose O vacancies were 0.3 and 0.9 eV too high."}, "notes": ["It is in a supercell of 84 atoms that repeats every 10.2 Å.", "In the compound the chemical potential of O is at most its element's, and wherever it is lower, the vacancy costs less by as much.", "Only the neutral defect was calculated, though in a crystal with a gap a charged one may cost less.", "An element's sites are numbered in the order in which the structure lists them.", "The remaining notes are on the crystal's structure and ground state.", "The gap in r²SCAN is typically 20 to 30% too narrow, by our tests."], "structure": {"cell": {"a": 4.794, "c": 21.244}, "sites": [["Sr", "3a", 0, 0, 0], ["Mg", "3b", 0, 0, 0.5], ["S", "6c", 0, 0, 0.2467], ["O", "6c", 0, 0, 0.3166], ["O", "18f", 0.0113, 0.2988, 0.2255]], "relaxed_in": "r²SCAN", "starting_structure": "a calculated one from the Alexandria database"}, "values": {"formation_energy_with_its_atom_put_in_its_element_eV": 3.16, "the_same_with_no_atom_moved_eV": 3.61, "element_as": "O₂ molecules", "change_of_net_moment_muB": 0.0}, "ground_state": {"method": "r²SCAN", "program": "dft", "energy_above_hull_meV_per_atom": 20, "magnetic_order": "none"}, "notes_on_the_results": {"notes": ["Of the sites that DFT relaxed, the cheapest is O1.", "Relaxing moves the nearest atom, S, by 0.20 Å inwards.", "The crystal's gap in r²SCAN is 7.07 eV, and the vacancy leaves 2.0 electrons in it, about 1.4 eV above the valence band. Further filled levels lie up to about 0.2 eV above the valence band.", "A learned potential (PET-OMat) gave DFT its first guesses, and found no other low minimum by pushing the atoms around this vacancy. Also relaxed: O2, 0.01 eV higher (its largest move is O's 0.42 Å and its highest filled level lies about 1.0 eV above the valence band)."]}, "run_times": {"this_property": ["The learned potential PET-OMat, relaxations of a supercell with a vacancy (83 atoms, 2 defect positions): 86 s on 16 vCPUs (Intel Xeon).", "r²SCAN relaxation in a fixed cell, 4 runs (9 k-points): from 15 s (83 atoms, 5 steps) to 29 s (83 atoms, 7 steps) on 16 vCPUs (AMD EPYC), summing to 84 s.", "r²SCAN single point, 10 runs (83 atoms): from 10 s (9 k-points) to 61 s (9 k-points, spin-polarised) on 16 vCPUs, summing to 5.8 min.", "r²SCAN single point, 2 runs (12 atoms): 7 s (63 k-points) and 10 s (189 k-points) on 4 vCPUs (Intel Xeon).", "Together these used 2.3 vCPU-hours.", "Its runs, timed or not, include those on the perfect crystal, but not any shared ones behind its element's energy."]}}